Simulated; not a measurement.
{"formula": "FeScIn2O6", "space_group": "R3", "property": "relaxed structure and formation energy", "method": {"name": "r²SCAN+U (U = 2.5 eV on Fe)", "program": "dft", "known_error": "On oxides and halides with a U in our tests, it missed measured formation enthalpies by 0.03 eV per atom and volumes by 1% on average. Its competing phases and elements may have used any of our builds. Put on one zero, their energies agreed within 0.13 meV per atom in nine of ten, but about one magnetic run in fifty ended in another state."}, "notes": ["A learned potential took the relaxation's first steps, and DFT finished it. No distortion of lower symmetry was looked for, except any that an order of spins or orbitals brings, so the crystal may be unstable against one.", "The hull is built from a list of measured and predicted phases of these elements, in the same method. Most of those were relaxed by a learned potential and then loosely by DFT, which in a few left the potential's cell as it was.", "The energies of the metals with a U, and of O₂, F₂ and Cl₂, each have a shift that is fitted to measured formation enthalpies.", "A label such as In1 counts that element's sites, in the structure's order.", "Our list of phases has no other structure of this formula, so none was compared.", "Its gap is called direct or indirect in the zone of the magnetic cell, which is twice as large as the crystal's primitive cell and folds its bands.", "In our tests on oxides, the gap in r²SCAN with a U missed measured ones by 0.5 eV on average, and was about as often too wide as too narrow.", "r²SCAN+U can choose the wrong magnetic order, or give one to a crystal that really has none."], "values": {"formation_energy_eV_per_atom": -2.328, "energy_above_hull_meV_per_atom": 55, "band_gap_eV": 2.89, "gap_is_direct": false, "least_direct_gap_eV": 2.98, "density_g_per_cm3": 6.0, "volume_Å3_per_atom": 11.81, "magnetic_order": "antiferromagnetic", "kind_of_order_is_decided_in_this_method": true, "net_moment_μB_per_formula_unit": 0.0, "dimensions_of_bonding": 3, "is_polar": true, "nearest_neighbours_Å": {"Fe–O": 1.99, "Sc–O": 2.05, "In–O": 2.12}, "neighbours": {"Fe": "6 O (3 at 1.99 and 3 at 2.13 Å) [FeO₆ octahedron, angles 80 to 101°]", "Sc": "6 O (3 at 2.05 and 3 at 2.21 Å) [ScO₆ octahedron, angles 79 to 101°]", "In1": "6 O (3 at 2.13 and 3 at 2.26 Å) [InO₆ octahedron, angles 75 to 107°]", "In2": "6 O (3 at 2.12 and 3 at 2.26 Å) [InO₆ octahedron, angles 77 to 107°]", "O1": "1 Fe at 1.99 Å, 2 In at 2.13 and 2.26 Å and 1 Sc at 2.21 Å", "O2": "1 Sc at 2.05 Å, 2 In at 2.12 and 2.26 Å and 1 Fe at 2.13 Å"}, "shortest_distances_of_other_pairs_Å": {"Fe–In": 3.05, "Sc–In": 3.05, "Fe–Sc": 3.89, "In–In": 3.89}, "lowest_mixture_of_other_formulas": [{"formula": "In2O3", "space_group": "Ia-3", "share_of_atoms": 0.5, "formation_energy_eV_per_atom": -1.94, "structure_is_from": "the Materials Project"}, {"formula": "Fe2O3", "space_group": "R-3c", "share_of_atoms": 0.25, "formation_energy_eV_per_atom": -1.703, "structure_is_from": "the Materials Project"}, {"formula": "Sc2O3", "space_group": "Ia-3", "share_of_atoms": 0.25, "formation_energy_eV_per_atom": -3.946, "structure_is_from": "the Materials Project"}], "energy_above_that_mixture_meV_per_atom": 55}, "structure": {"cell": {"a": 5.354, "c": 14.276}, "sites": [["Fe", "3a", 0, 0, 0], ["Sc", "3a", 0, 0, 0.4984], ["In", "3a", 0, 0, 0.2136], ["In", "3a", 0, 0, 0.7123], ["O", "9b", 0.0159, 0.3768, 0.2695], ["O", "9b", 0.0183, 0.7146, 0.1005]], "relaxed_in": "r²SCAN+U (U = 2.5 eV on Fe)", "before_relaxation": {"source": "a calculated one from the Alexandria database", "space_group": "R3", "cell": {"a": 5.409, "c": 14.442}, "sites": [["Fe", "3a", 0, 0, 0], ["Sc", "3a", 0, 0, 0.4971], ["In", "3a", 0, 0, 0.2132], ["In", "3a", 0, 0, 0.711], ["O", "9b", 0.015, 0.378, 0.2677], ["O", "9b", 0.0205, 0.7159, 0.0987]]}}, "notes_on_the_results": {"notes": ["Through its 6 O, Fe shares a face with 1 In, edges with 3 In, and corners with 6 Sc and 3 In. Through its 6 O, Sc shares a face with 1 In, edges with 3 In, and corners with 6 Fe and 3 In. Through its 6 O, In1 shares a face with 1 Fe, edges with 3 Sc, and corners with 3 Fe and 6 In (In–O–In 125 to 127°). Through its 6 O, In2 shares a face with 1 Sc, edges with 3 Fe, and corners with 3 Sc and 6 In (In–O–In 125 to 127°).", "The formation energy is relative to Fe's fitted energy, hcp Sc (ferromagnetic in r²SCAN, unlike the real metal; the moments lower that metal by about 40 meV per Sc atom), tetragonal In and O₂'s fitted energy.", "Occupations of the d shells' natural orbitals, out of 1 for each spin, with U = 2.5 eV on Fe: Fe, majority 1.00 × 3, 0.99 × 2 and minority 0.25 × 2, 0.09, 0.08 × 2."]}, "run_times": {"relaxation_and_ground_state": ["The learned potential PET-OMat, first guess at the structure, which DFT may not use (10 atoms): 10 s on 4 vCPUs (AMD EPYC).", "r²SCAN+U single point, 8 runs: from 8 s (10 atoms, 98 k-points, light settings) to 34 s (10 atoms, 7×7×7 k-mesh, spin-polarised) on 4 vCPUs (AMD EPYC), summing to 1.9 min.", "r²SCAN+U single point, 4 runs (spin-polarised): from 14 s (20 atoms, 54 k-points, light settings) to 53 s (20 atoms, 200 k-points) on 16 vCPUs (AMD EPYC), summing to 97 s.", "r²SCAN+U relaxation (10 atoms, 98 k-points, spin-polarised, 5 steps): 8 s on 16 vCPUs (AMD EPYC).", "r²SCAN+U single point with band energies, 3 runs (20 atoms, 200 k-points, spin-polarised): from 31 s (bands at 15 k-points) to 45 s (bands at 132 k-points) on 16 vCPUs (AMD EPYC), summing to 2.0 min.", "Together these used 68 vCPU-minutes."]}}